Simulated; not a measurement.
{"formula": "In6SnBr8", "space_group": "R-3", "property": "relaxed structure and formation energy", "method": {"name": "r²SCAN+rVV10", "program": "dft"}, "notes": ["A learned potential took the relaxation's first steps, and DFT finished it. No distortion of lower symmetry was looked for, except any that an order of spins or orbitals brings, so the crystal may be unstable against one.", "The values with spin–orbit coupling rest on a further run, with no atom moved. All the others leave it out.", "The hull is built from a list of measured and predicted phases of these elements, in the same method. Most of those were relaxed by a learned potential and then loosely by DFT, which in a few left the potential's cell as it was.", "A label such as Br1 counts that element's sites, in the structure's order.", "The formation energy is relative to fcc In, grey Sn and solid Br₂.", "Our list of phases has no other structure of this formula, so none was compared.", "The gap of a halide in r²SCAN+rVV10 is typically 25 to 35% too narrow, by our tests."], "values": {"formation_energy_eV_per_atom": -0.707, "energy_above_hull_meV_per_atom": 60, "cohesive_energy_eV_per_atom": 2.79, "band_gap_eV": 2.43, "gap_is_direct": false, "least_direct_gap_eV": 2.45, "density_g_per_cm3": 4.6, "volume_Å3_per_atom": 34.8, "magnetic_order": "none", "formation_energy_with_spin_orbit_eV_per_atom": -0.697, "band_gap_with_spin_orbit_eV": 2.38, "least_direct_gap_with_spin_orbit_eV": 2.4, "dimensions_of_bonding": 3, "is_polar": false, "nearest_neighbours_Å": {"Sn–Br": 2.95, "In–Br": 3.01}, "neighbours": {"In": "6 Br at 3.01 to 3.57 Å and 1 In at 3.62 Å [1 more Br at 3.78 Å]", "Sn": "6 Br at 2.95 Å [SnBr₆ octahedron]", "Br1": "3 In at 3.01 Å", "Br2": "1 Sn at 2.95 Å and 5 In at 3.14 to 3.57 Å"}, "lowest_mixture_of_other_formulas": [{"formula": "In7Br9", "space_group": "Pa-3", "share_of_atoms": 0.889, "formation_energy_eV_per_atom": -0.812, "structure_is_from": "the Materials Project"}, {"formula": "Sn", "share_of_atoms": 0.067}, {"formula": "InBr3", "space_group": "C2/m", "share_of_atoms": 0.044, "formation_energy_eV_per_atom": -1.007, "structure_is_from": "the Materials Project"}], "energy_above_that_mixture_meV_per_atom": 60}, "structure": {"cell": {"a": 9.854, "c": 18.623}, "sites": [["In", "18f", 0.0204, 0.403, 0.9215], ["Sn", "3a", 0, 0, 0], ["Br", "6c", 0, 0, 0.3034], ["Br", "18f", 0.0083, 0.7583, 0.9102]], "relaxed_in": "r²SCAN+rVV10", "before_relaxation": {"source": "a calculated one from the Alexandria database", "space_group": "R-3", "cell": {"a": 10.087, "c": 19.124}, "sites": [["In", "18f", 0.033, 0.402, 0.9246], ["Sn", "3a", 0, 0, 0], ["Br", "6c", 0, 0, 0.3197], ["Br", "18f", 0, 0.7541, 0.9125]]}}, "notes_on_the_results": {"notes": ["Through its 6 Br, In shares a face with 1 Sn, edges with 8 In, and corners with 6 In (In–Br–In 102 to 162°) and 2 Sn. Through its 6 Br, Sn shares faces with 6 In, and corners with 12 In.", "No moments survive from a start with parallel spins.", "The band gap is indirect, from a point near k = (0.16, 0.29, 0.84) to a point near k = (0.36, 0.3, 0.15). At their nearest, the two edges' k-points lie 0.19 Å⁻¹ apart. The least direct gap lies at a point near k = (0.29, 0.12, 0.48). Here k is in the reciprocal axes of the conventional cell."], "on_the_method": {"known_error": "On compounds with a large volume per atom in our tests, it missed measured formation enthalpies by 0.06 eV per atom and volumes by 1.7% on average. Its competing phases and elements may have used any of our builds. Put on one zero, their energies agreed within 0.13 meV per atom in nine of ten, but about one magnetic run in fifty ended in another state."}}, "run_times": {"relaxation_and_ground_state": ["The learned potential PET-MAD, first guess at the structure, which DFT may not use (15 atoms): 12 s on 4 vCPUs (Intel Xeon).", "r²SCAN+rVV10 single point, 2 runs (15 atoms, 3×3×3 k-mesh): 7 s and 10 s (spin-polarised) on 4 vCPUs.", "r²SCAN+rVV10 relaxation, 2 runs (15 atoms): 22 s (3×3×3 k-mesh, 7 steps) and 24 s (80 k-points, 2 steps) on 4 vCPUs (Intel Xeon 6975P-C).", "r²SCAN+rVV10 single point with band energies, 4 runs (15 atoms, 3×3×3 k-mesh): from 17 s (bands at 38 k-points) to 1.9 min (bands at 45 k-points) on 4 vCPUs, summing to 2.9 min.", "r²SCAN+rVV10+SOC single point with band energies (15 atoms, 3×3×3 k-mesh, bands at 12 k-points): 16 s on 16 vCPUs (AMD EPYC).", "Together these used 21 vCPU-minutes."]}}